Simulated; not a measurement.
{"formula": "Ce2Ir3Be", "space_group": "R-3m", "property": "electric field gradients and quadrupole couplings", "method": {"name": "r²SCAN", "program": "dft", "known_error": "These runs use the DFT code's usual PAW data, as the ground state did."}, "notes": ["The gradients are for atoms at rest. Vzz is the tensor's principal value of largest size. A coupling is the size of eQVzz/h, for the isotope's tabulated quadrupole moment Q (Stone, IAEA, INDC(NDS)-0833, 2021).", "Spin–orbit coupling is left out, which can move the gradients at and beside Ce and Ir. In our tests it moved some heavy elements' by next to nothing, and Bi's in Bi₂Se₃ by over half.", "The gradients are those of the magnetic state, whose order, uneven filling of the orbitals or slight distortion can give a site a gradient or an asymmetry that the structure's symmetry forbids. Where it makes a site's atoms differ, the largest is given. An NQR line leaves out the hyperfine field of that order, which would split it.", "The remaining notes are on the crystal's structure and ground state.", "r²SCAN leaves the 4f electron of trivalent Ce at the Fermi level, which can make an insulator a metal. A partly filled 4f shell has several states in r²SCAN, and a calculation can end in one that is up to 0.1 eV per atom above the lowest."], "caution": "Some of these results are doubtful; see the notes after them.", "structure": {"cell": {"a": 5.568, "c": 11.42}, "sites": [["Ce", "6c", 0, 0, 0.3737], ["Ir", "9d", 0.5, 0, 0.5], ["Be", "3a", 0, 0, 0]], "relaxed_in": "r²SCAN", "starting_structure": "a calculated one from the Alexandria database"}, "values": {"sites": {"Ce": {"Vzz_1e21_V_per_m2": null}, "Ir": {"Vzz_1e21_V_per_m2": 41.9, "asymmetry": 0.43, "Vzz_axis": "at 57° to its shortest bond (to Be)", "isotope": "191Ir", "quadrupole_coupling_size_MHz": 826, "highest_NQR_line_MHz": 426}, "Be": {"Vzz_1e21_V_per_m2": -0.35, "asymmetry": 0.0, "isotope": "9Be", "quadrupole_coupling_size_MHz": 0.447, "highest_NQR_line_MHz": 0.223}}}, "ground_state": {"method": "r²SCAN", "program": "dft", "energy_above_hull_meV_per_atom": 5, "magnetic_order": "ferromagnetic"}, "notes_on_the_results": {"notes": ["In 10²¹ V/m², Vzz comes out as +9.48 (asymmetry 0.00) at Ce. That isn't given as a value, since the f shell may be partly filled, and this calculation can't be relied on for which of its orbitals are filled.", "By Löwdin's projections in the DFT code, Ir's d orbitals hold 7.92 electrons, and dxy + dx²−y² − (dxz + dyz)/2 − dz² is −0.11, with z along the axis of Vzz. These counts move charge from anions to cations, so they compare only between sites with like neighbours, and to about 0.03 electron. A positive imbalance makes Vzz more positive, but uneven p orbitals, which aren't counted, often outweigh it.", "The gradient at Ir is less sure than the known error says.", "At Be, a coarser mesh of k-points may change the gradient by up to a quarter, or by 0.04 × 10²¹ V/m² where it is small.", "The remaining notes are on the crystal's structure and ground state.", "DFT often gives a metal weak moments that the real one lacks, so this one's may not be real."]}, "run_times": {"this_property": ["r²SCAN single point with electric field gradients (6 atoms, 17×17×17 k-mesh, spin-polarised): 54 s on 16 vCPUs (Intel Xeon).", "r²SCAN single point with electric field gradients on a coarser k-mesh as a check (6 atoms, 13×13×13 k-mesh, spin-polarised): 1.8 min on 4 vCPUs (Intel Xeon).", "r²SCAN single point (6 atoms, 10×10×10 k-mesh, spin-polarised): 3.9 min on 4 vCPUs (Intel Xeon).", "Together these used 37 vCPU-minutes."]}}